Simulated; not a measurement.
{"formula": "Mn2Al3Si", "space_group": "Fd-3m", "property": "electric field gradients and quadrupole couplings", "method": {"name": "r²SCAN", "program": "dft", "known_error": "In our tests on 74 crystals, none a known magnet or with a U, 83 quadrupole couplings lay typically 10% from the measured ones, but small ones can be far off, and in four salts with nearly degenerate d orbitals Fe's Mössbauer splittings were mostly 1.6 to 3 times too large."}, "notes": ["The gradients are for atoms at rest. Vzz is the tensor's principal value of largest size. A coupling is the size of eQVzz/h, for the isotope's tabulated quadrupole moment Q (Stone, IAEA, INDC(NDS)-0833, 2021).", "The remaining notes are on the crystal's structure and ground state.", "r²SCAN can give a metal moments that are too large, or that the real one lacks, and can choose the wrong order."], "caution": "Some of these results are doubtful; see the notes after them.", "values": {"sites": {"Mn": {"Vzz_1e21_V_per_m2": -1.19, "asymmetry": 0.28, "isotope": "55Mn", "quadrupole_coupling_size_MHz": 9.47, "highest_NQR_line_MHz": 2.8}, "Al": {"Vzz_1e21_V_per_m2": -2.74, "asymmetry": 0.39, "Vzz_axis": "along ⟨110⟩ (towards a neighbouring Mn)", "isotope": "27Al", "quadrupole_coupling_size_MHz": 9.7, "highest_NQR_line_MHz": 2.83}, "Si": {"Vzz_1e21_V_per_m2": -5.65, "asymmetry": 0.08}}}, "structure": {"origin_choice": 2, "cell": {"a": 10.984}, "sites": [["Mn", "32e", 0.2132, 0.2132, 0.2132], ["Al", "48f", 0.4281, 0.125, 0.125], ["Si", "16c", 0, 0, 0]], "relaxed_in": "r²SCAN", "starting_structure": "a guess, made by putting other elements into another crystal's structure, and relaxing or resizing it with learned potentials"}, "ground_state": {"method": "r²SCAN", "program": "dft", "energy_above_hull_meV_per_atom": 57, "magnetic_order": "antiferromagnetic"}, "notes_on_the_results": {"notes": ["By Löwdin's projections, Al's p orbital along the axis of Vzz holds 0.82 electrons, and the two across it 0.70 each on average. These counts move charge from anions to cations, so they compare only between sites with like neighbours, and to about 0.03 electron. In our tests an imbalance of under 0.2 electron followed the gradient poorly.", "At Mn and Si, a coarser mesh of k-points may change the gradient by up to a quarter, or by 0.04 × 10²¹ V/m² where it is small.", "The gradients are those of the magnetic state, whose order, uneven filling of the orbitals or slight distortion can give a site a gradient or an asymmetry that the structure's symmetry forbids. Where it makes a site's atoms differ, the largest is given. Vzz runs from −2.74 to −2.36 at Al, from −1.19 to +0.54 at Mn and from −5.65 to −5.13 at Si. An NQR line leaves out the hyperfine field of that order, which would split it.", "The remaining notes are on the crystal's structure and ground state.", "In its magnetic order, a distortion strains the crystal by up to 0.8% and shifts atoms by up to 0.04 Å, which is averaged out in the structure that is given."]}, "run_times": {"this_property": ["r²SCAN single point with electric field gradients, 2 runs (48 atoms, spin-polarised): 32 s (108 k-points) and 61 s (196 k-points) on 16 vCPUs (AMD EPYC).", "r²SCAN single point (48 atoms, 256 k-points, spin-polarised): 84 s on 16 vCPUs (AMD EPYC).", "Together these used 47 vCPU-minutes."]}}